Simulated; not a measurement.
{"formula": "MgCdS2", "space_group": "P-4m2", "property": "orbital make-up of the electronic states", "method": {"name": "r²SCAN, with Löwdin's projections of the states", "program": "our DFT code", "known_error": "In our tests on 61 crystals, our DFT code and VASP agreed within 0.05 eV on a centre and 1 point on a share nine times in ten, but another choice of orbitals often changes a share by 10 to 60% of itself, and typically moves a centre by 0.1 eV, or by 0.3 for an early metal's d and 0.7 for a metal's p."}, "notes": ["Our DFT code projects the states on free atoms' orbitals, made orthogonal by Löwdin's method, and our own script averages over energy, so counts and shares are approximate.", "A shell's centre is the mean energy of the middle 80% of its filled states, over all its element's atoms, and its marks are the means around their 10% and 90% points. Its count includes its share of the bonds, so a formally empty shell has one too.", "In our tests against measurement (in arXiv:1505.05245 and arXiv:2007.11150), r²SCAN put the d states of Zn and Cd 1.6 to 3.2 eV too high.", "Energies are from the valence-band top, and states are counted down to −17 eV. A shell may have gaps between its marks, so its centre is a mean and needn't be a level. Weight in a distant band can pull a mark far out, and the centre too.", "The shares of the highest filled and the lowest empty state are means over any states that are degenerate with them. Those within 0.3 eV can differ, since a flatter band nearby can outweigh that state.", "The remaining notes are on the crystal's structure and ground state.", "The gap in r²SCAN is typically 20 to 30% too narrow, by our tests."], "caution": "Some of these results are doubtful; see the notes after them.", "structure": {"cell": {"a": 4.084, "c": 11.513}, "sites": [["Mg", "2g", 0, 0.5, 0.1194], ["Cd", "2g", 0, 0.5, 0.6309], ["S", "1a", 0, 0, 0], ["S", "1d", 0, 0, 0.5], ["S", "2f", 0.5, 0.5, 0.2376]], "relaxed_in": "r²SCAN", "starting_structure": "a calculated one from the Alexandria database"}, "values": {"filled_shells": {"Cd 4d": {"electrons_per_atom": 10.0, "centre_eV": -7.29, "lower_mark_eV": -7.5, "upper_mark_eV": -6.8}, "S 3p": {"electrons_per_atom": 5.4, "centre_eV": -1.75, "lower_mark_eV": -3.6, "upper_mark_eV": -0.6}}, "shares_within_0.3_eV_of_the_valence_band_top_percent": {"S 3p": 92, "Cd 4d": 6, "the rest": 2}, "shares_within_0.3_eV_of_the_conduction_band_bottom_percent": {"S 3p": 10, "the rest": 90}, "shares_of_the_highest_filled_state_percent": {"S 3p": 92, "Cd 4d": 6, "the rest": 2}, "shares_of_the_lowest_empty_state_percent": {"S 3p": 5, "the rest": 95}}, "ground_state": {"method": "r²SCAN", "program": "our DFT code", "energy_above_hull_meV_per_atom": 19, "magnetic_order": "none"}, "notes_on_the_results": {"notes": ["The rest of the states lies in shells that aren't named, such as most elements' outer s, or in no orbital, as between the atoms. At the conduction-band bottom it is so large that the named shells are a poor description. Most metals' empty p shells aren't projected on, so their neighbours' counts and shares take in part of that weight."]}, "run_times": {"this_property": ["Our DFT code, r²SCAN single point with density of states (8 atoms, 108 k-points, 980-point k-mesh for the density of states): 10 s on 16 vCPUs (AMD EPYC)."]}}